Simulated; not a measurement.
{"formula": "SiO2", "space_group": "P3_221", "property": "point defect", "of": {"defect": "Pb on Si's site"}, "method": {"name": "HSE06 supercell at one k-point, with the atoms relaxed from where r²SCAN left them after a search in PBEsol, and corrected for its size, with r²SCAN's changes of energy in a larger supercell of 162 atoms", "program": "VASP 6.6.1, with our DFT code for the band gap and the permittivities, and pydefect 0.10.1 for the correction", "known_error": "This sort of defect wasn't checked systematically, but donors' levels deeper than 0.1 eV were 0.3 eV from measured ones on average, and anion vacancies' 0.5 eV; it binds localised holes less deeply than our study in r²SCAN, by up to 2 eV in the widest gaps; those tests had no larger supercell and no relaxation in the hybrid. This method failed a later check on impurities of many sorts, though it would have passed without the cases in Ge. It missed 11 of 52 measured levels, and we allowed at most a fifth. With each missed one put at a band edge, it was off by 17% of the gap on average, and a guess of mid-gap by 24%. That leaves out 54 more, which it hadn't settled or hadn't been run for. Of the 33 in hosts other than Ge it missed 2, and was off by 9%, against that guess's 24%."}, "notes": ["Charges from +2 to −2 were calculated, in a supercell of 72 atoms whose images lie 9.8 Å apart. There, at one mean-value k-point, away from Γ, VASP relaxed 23 defect structures with PBEsol, and then, with r²SCAN, the best at each charge that the defect held. A relaxation stops, often at its first step in the second functional, once it is predicted to gain under 4 meV more in the first or 8 meV in the second, and that gain is counted. One that runs out of steps may have up to 50 meV left. The size correction (after Kumagai and Oba) uses a static permittivity of 4.4 to 4.6 by axis.", "An electron that might trap itself beside it wasn't sought.", "The remaining notes are on the crystal's structure and ground state.", "The gap in r²SCAN is typically 20 to 30% too narrow, by our tests."], "caution": "Some of these results are doubtful; see the notes after them.", "structure": {"cell": {"a": 4.923, "c": 5.418}, "sites": [["Si", "3a", 0.4693, 0, "2/3"], ["O", "6c", 0.1448, 0.7315, 0.5483]], "relaxed_in": "r²SCAN", "starting_structure": "a measured one from the Crystallography Open Database"}, "values": {"stable_charges": null, "transition_levels": null}, "ground_state": {"method": "r²SCAN", "program": "our DFT code", "energy_above_hull_meV_per_atom": 0, "magnetic_order": "none"}, "notes_on_the_results": {"notes": ["VASP then relaxed the perfect cell and six of the defect's structures in HSE06, on the same lattice. The perfect cell's atoms moved by up to 0.02 Å, which gained 0.05 eV, and the defect's structures were given the same moves beforehand. The valence-band top is the perfect cell's highest level, moved by r²SCAN's step from its k-point to the true top. The gap of 7.81 eV is HSE06's by our DFT code on r²SCAN's structure, plus the 0.03 eV by which relaxing widened it at the cell's k-point.", "With r²SCAN, VASP also relaxed the states that are stable or nearly so in a larger supercell, of 162 atoms whose images lie 13.8 Å apart, and corrected them likewise. That changed their energies by −0.06 eV at +1, −0.05 eV at 0, −0.08 eV at −1 and +0.10 eV at −2. HSE06 wasn't run in that cell, and its energies at those charges are given the same changes. A still larger cell might move a level by up to as much again, either way.", "Its levels in HSE06 aren't settled, since the study in r²SCAN, with self-interaction taken out, traps a hole on it, and the hybrid binds it less than that study does, and by under 0.6 eV if at all, starting from a structure from that study.", "Counting from the valence-band top, the study from r²SCAN's energies, in HSE06's gap of 7.78 eV on r²SCAN's structure, has (+1/0) at 1.21 eV; (0/−1) at 4.62 eV; (−1/−2) at 5.20 eV. That study's energy at a charge of +1 isn't plain r²SCAN's, whose self-interaction tends to spread a carrier. The trapped hole's energy is taken from its orbital, as calculated in the same structure without that carrier.", "These further numbers aren't settled. By HSE06's own states, at +2, +1, 0, −1 and −2, (+1/0) lies 0.18 eV above the valence-band top, (0/−1) lies 3.07 eV below the conduction-band bottom and (−1/−2) lies 2.67 eV below the conduction-band bottom.", "This defect has settled charges or levels only in r²SCAN, so no other functional confirms them."]}, "run_times": {"this_property": ["Our DFT code, r²SCAN single point (9 atoms, 5×5×5 k-mesh): 3 s on 4 vCPUs (AMD EPYC).", "Our DFT code, HSE06 single point with band energies (9 atoms, 4×4×4 k-mesh, bands at 3 k-points): 11 s on 16 vCPUs (AMD EPYC).", "Our DFT code, r²SCAN single point with band energies (9 atoms, 180 k-points, bands at 4 k-points): 4 s on 4 vCPUs (AMD EPYC).", "Our DFT code, r²SCAN DFPT Γ-point phonons, permittivity and Born charges with their ground state (9 atoms, 5×5×5 k-mesh, further k-points of its own for the field's response): 11 s on 16 vCPUs (AMD EPYC).", "pydefect, finite-size charge corrections, 35 runs: 2 to 6 s each on 4 vCPUs (AMD EPYC), summing to 88 s.", "Its runs, timed or not, include those on the perfect crystal, and the semilocal search for the defect's structures."]}}